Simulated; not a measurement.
{"formula": "Cr2P", "space_group": "P-62m", "property": "relaxed structure and formation energy", "method": {"name": "r²SCAN", "program": "dft", "known_error": "On magnetic metals in our tests, it missed measured formation enthalpies by 0.08 eV per atom and volumes by 2% on average. Its competing phases and elements may have used any of our builds. Put on one zero, their energies agreed within 0.13 meV per atom in nine of ten, but about one magnetic run in fifty ended in another state."}, "notes": ["A learned potential took the relaxation's first steps, and DFT finished it. No distortion of lower symmetry was looked for, except any that an order of spins or orbitals brings, so the crystal may be unstable against one.", "The hull is built from a list of measured and predicted phases of these elements, in the same method. Most of those were relaxed by a learned potential and then loosely by DFT, which in a few left the potential's cell as it was.", "In our tests the cohesive energies of 22 transition metals missed by 0.4 eV per atom on average, and a compound carries its elements' errors in proportion.", "The states at the Fermi level are averaged over about 0.1 eV.", "A label such as Cr1 counts that element's sites, in the structure's order.", "The formation energy is relative to antiferromagnetic bcc Cr and black P (measured enthalpies usually start from red P or else from white P, which lies higher).", "r²SCAN puts the magnetic metals Cr, Fe and Co too low in energy beside many of their compounds, so one that has been made can seem unstable, most of all where that element is among its competing phases. In our tests, the formation energies of CoSb, Co₂P, Zr₂Co, HfCo₂, FeGe, FeSi and Cr₃Si lay about 0.1 to 0.2 eV per atom above measured ones, but those of Pt's alloys with Cr or Fe (CrPt₃, FePt, FePt₃ and Fe₃Pt) lay about as far below.", "r²SCAN can give a metal moments that are too large, or that the real one lacks, and can choose the wrong order.", "r²SCAN's large moments on Cr made several metals' volumes over 5% too large in our tests."], "structure": {"cell": {"a": 6.232, "c": 3.53}, "sites": [["Cr", "3f", 0.3977, 0, 0], ["Cr", "3g", 0.7491, 0, 0.5], ["P", "1a", 0, 0, 0], ["P", "2d", "1/3", "2/3", 0.5]], "relaxed_in": "r²SCAN", "before_relaxation": {"source": "a calculated one from the Alexandria database", "space_group": "P-62m", "cell": {"a": 6.23, "c": 3.218}, "sites": [["Cr", "3f", 0.4012, 0, 0], ["Cr", "3g", 0.7423, 0, 0.5], ["P", "1a", 0, 0, 0], ["P", "2d", "1/3", "2/3", 0.5]]}}, "values": {"formation_energy_eV_per_atom": -0.405, "energy_above_hull_meV_per_atom": 0, "cohesive_energy_eV_per_atom": 3.86, "band_gap_eV": 0.0, "states_at_fermi_level_per_eV_per_atom": 0.59, "unenhanced_sommerfeld_coefficient_mJ_per_K2_per_mol_of_atoms": 1.38, "density_g_per_cm3": 5.66, "volume_Å3_per_atom": 13.19, "magnetic_order": "ferrimagnetic", "kind_of_order_is_decided_in_this_method": true, "net_moment_μB_per_formula_unit": 0.96, "dimensions_of_bonding": 3, "is_polar": false, "nearest_neighbours_Å": {"Cr–P": 2.36}, "neighbours": {"Cr1": "5 P (1 at 2.48 and 4 at 2.60 Å) and 6 Cr (4 at 2.80 and 2 at 2.81 Å)", "Cr2": "4 P (2 at 2.36 and 2 at 2.38 Å) and 8 Cr (2 at 2.71, 4 at 2.80 and 2 at 2.81 Å) [CrP₄ tetrahedron, angles 97 to 116°]", "P1": "9 Cr (6 at 2.36 and 3 at 2.48 Å) [PCr₉ tricapped trigonal prism]", "P2": "9 Cr (3 at 2.38 and 6 at 2.60 Å) [PCr₉ tricapped trigonal prism]"}, "lowest_mixture_of_other_formulas": [{"formula": "Cr4P3", "space_group": "C2/m", "share_of_atoms": 0.778, "formation_energy_eV_per_atom": -0.501, "structure_is_by_analogy": true}, {"formula": "Cr", "share_of_atoms": 0.222}], "energy_above_that_mixture_meV_per_atom": -16}, "measured": ["Measured on Cr2P (Imm2): volume 12.10 Å³/atom (diffraction)."], "notes_on_the_results": {"notes": ["Through its 5 P, Cr1 shares edges with 12 Cr, and corners with 16 Cr (Cr–P–Cr 120 to 137°). Through its 4 P, Cr2 shares edges with 8 Cr, and corners with 16 Cr (Cr–P–Cr 97 to 141°).", "Another structure of this formula, one built by analogy with a form of V₂P, in space group Pnma, lies 22 meV per atom above the crystal."]}, "run_times": {"relaxation_and_ground_state": ["The learned potential PET-OMat, first guess at the structure, which DFT may not use (9 atoms): 12 s on 4 vCPUs (AMD EPYC).", "r²SCAN single point, 2 runs (9 atoms, spin-polarised): 33 s (128 k-points) and 4.3 min (588 k-points, light settings) on 4 vCPUs (AMD EPYC).", "r²SCAN single point (9 atoms, 588 k-points, spin-polarised, light settings): 2.2 min on 16 vCPUs (AMD EPYC).", "r²SCAN relaxation, 3 runs (9 atoms, spin-polarised): from 9 s (396 k-points, 4 steps) to 21 s (396 k-points, 7 steps) on 16 vCPUs (AMD EPYC), summing to 51 s.", "r²SCAN single point, 7 runs (9 atoms, spin-polarised): from 16 s (539 k-points, light settings) to 33 s (896 k-points) on 4 vCPUs (AMD EPYC), summing to 2.4 min.", "r²SCAN single point, 16 runs (spin-polarised): from 9 s (9 atoms, 539 k-points, light settings) to 25 s (18 atoms, 288 k-points, light settings) on 16 vCPUs (AMD EPYC), summing to 4.3 min.", "r²SCAN single point with band energies (9 atoms, 896 k-points, bands at 184 k-points, spin-polarised): 19 s on 16 vCPUs (AMD EPYC).", "Together these used 2.5 vCPU-hours."]}}